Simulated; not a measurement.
{"formula": "C2H8N6O2", "space_group": "Pna2_1", "property": "orbital make-up of the electronic states", "method": {"name": "r²SCAN+rVV10, with Löwdin's projections of the states", "program": "our DFT code", "known_error": "In our tests on 61 crystals, our DFT code and VASP agreed within 0.05 eV on a centre and 1 point on a share nine times in ten, but another choice of orbitals often changes a share by 10 to 60% of itself, and typically moves a centre by 0.1 eV, or by 0.3 for an early metal's d and 0.7 for a metal's p."}, "notes": ["Our DFT code projects the states on free atoms' orbitals, made orthogonal by Löwdin's method, and our own script averages over energy, so counts and shares are approximate.", "A shell's centre is the mean energy of the middle 80% of its filled states, over all its element's atoms, and its marks are the means around their 10% and 90% points. Its count includes its share of the bonds, so a formally empty shell has one too.", "What a shell has below the lowest energy that is counted, as in the 2s bands of N, O and F, is left out, so its count can be short.", "Energies are from the valence-band top, and states are counted down to −12 eV. A shell may have gaps between its marks, so its centre is a mean and needn't be a level. Weight in a distant band can pull a mark far out, and the centre too.", "The shares of the highest filled and the lowest empty state are means over any states that are degenerate with them. Those within 0.3 eV can differ, since a flatter band nearby can outweigh that state.", "The rest of the states lies in shells that aren't named, such as most elements' outer s, or in no orbital, as between the atoms.", "The remaining notes are on the crystal's structure and ground state.", "In a crystal of molecules, the gap in r²SCAN+rVV10 was typically 35 to 45% narrower than by G₀W₀ in our tests."], "structure": {"cell": {"a": 9.244, "b": 4.517, "c": 14.101}, "sites": [["C", "4a", 0.0081, 0.0699, 0], ["C", "4a", 0.213, 0.5591, 0.3475], ["H", "4a", 0.0115, 0.6542, 0.6699], ["H", "4a", 0.0152, 0.743, 0.8983], ["H", "4a", 0.059, 0.4392, 0.5844], ["H", "4a", 0.0972, 0.2688, 0.8083], ["H", "4a", 0.1977, 0.288, 0.0357], ["H", "4a", 0.1676, 0.0611, 0.2495], ["H", "4a", 0.1761, 0.7726, 0.179], ["H", "4a", 0.2202, 0.2444, 0.453], ["O", "4a", 0.0807, 0.5248, 0.3333], ["O", "4a", 0.1237, 0.9656, 0.5156], ["N", "4a", 0.0291, 0.4612, 0.1139], ["N", "4a", 0.0736, 0.9095, 0.9302], ["N", "4a", 0.0898, 0.2651, 0.0478], ["N", "4a", 0.2043, 0.2399, 0.7948], ["N", "4a", 0.2217, 0.9089, 0.9198], ["N", "4a", 0.2369, 0.9104, 0.2208]], "relaxed_in": "r²SCAN+rVV10", "starting_structure": "a measured one from the Crystallography Open Database"}, "values": {"filled_shells": {"C 2p": {"electrons_per_atom": 1.6, "centre_eV": -6.17, "lower_mark_eV": -9.4, "upper_mark_eV": -3.6}, "H 1s": {"electrons_per_atom": 0.5, "centre_eV": -6.98, "lower_mark_eV": -9.9, "upper_mark_eV": -2.1}, "O 2p": {"electrons_per_atom": 4.7, "centre_eV": -2.9, "lower_mark_eV": -6.7, "upper_mark_eV": -0.7}, "N 2p": {"electrons_per_atom": 3.7, "centre_eV": -4.76, "lower_mark_eV": -9.6, "upper_mark_eV": -0.3}}, "shares_within_0.3_eV_of_the_valence_band_top_percent": {"N 2p": 79, "O 2p": 12, "H 1s": 4, "C 2p": 1, "the rest": 4}, "shares_within_0.3_eV_of_the_conduction_band_bottom_percent": {"C 2p": 30, "H 1s": 23, "N 2p": 18, "O 2p": 7, "the rest": 23}, "shares_of_the_highest_filled_state_percent": {"N 2p": 79, "O 2p": 12, "H 1s": 4, "C 2p": 1, "the rest": 4}, "shares_of_the_lowest_empty_state_percent": {"H 1s": 33, "C 2p": 18, "N 2p": 15, "O 2p": 3, "the rest": 32}}, "ground_state": {"method": "r²SCAN+rVV10", "program": "our DFT code", "energy_above_hull_meV_per_atom": 208, "magnetic_order": "none"}, "run_times": {"this_property": ["Our DFT code, r²SCAN+rVV10 single point with density of states (72 atoms, 54 k-points, 288-point k-mesh for the density of states): 4.8 min on 16 vCPUs (Intel Xeon)."]}}